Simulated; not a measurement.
{"material": "Zr₂Pd on GaP(110)", "family": "metallic compounds on III–V and II–VI semiconductors", "design": {"semiconductor": "GaP", "face": "(110)", "contact": "Zr2Pd"}, "name": "Zr₂Pd on GaP(110)", "semiconductor": "GaP", "semiconductor_face": "(110)", "contact": "Zr2Pd", "contact_structure": "relaxed from COD 1522408", "contact_space_group": "I4/mmm", "spin": "none, so any magnetic order is left out", "terminating_element": null, "segregated_element": null, "method": "Periodic cells of alternating semiconductor and contact, each with two interfaces and its own orientation of the contact, which takes the strain. The learned potential PET-MAD chose each cell's endings and arrangement. Our DFT code then relaxed all but the semiconductor's middle in r²SCAN (PAW, 480 eV). A barrier joins r²SCAN's Fermi level to the bulk's HSE06 band edges through the electrostatic potential in that middle, with spin–orbit coupling in the valence edge. It and the interface energy are means of the cell's two interfaces. The interface energy is against the bulk semiconductor and the strained contact, whose strain energy is the learned potential's, at the chemical potentials given, which are in the middle of any range that is left free, and against the pure element for any added atoms. That with no reservoir has each cell at the potentials that favour it least, of those that the two crystals allow. A relaxation has settled once its forces are under 0.12 eV/Å and the next step promises under 0.03 eV, or once they are under 0.35 eV/Å and two steps have gained under 0.03 eV.", "check_against_measurements": {"summary": "This method failed its comparison with measurements on such contacts. Against 47 published barriers of cleanly laid contacts on III–V crystals, nearly all pure metals and two on an antimony-covered face, it was 0.30 eV off (root mean square), and 0.19 eV too low on average. The difference between two contacts on one crystal was 0.22 eV off, which is worse than the 0.17 eV of predicting none, though the difference between two semiconductors under one metal did beat that. These compounds, the ordered alloys and interface energies are unchecked. So these values are this method's, and aren't known to be a real contact's.", "properties": {}}, "notes": ["every interface is clean and at 0 K; the search lets the outer 3 to 4 Å of each crystal mix, which for a reactive metal can take up most or all of the contact, as that may be only 11 Å thick", "the search is short and can miss the lowest arrangement, and the barriers have no image lowering or band bending", "the k-mesh is shifted to leave out the zone's centre, so states at a band's very edge aren't sampled; a negative barrier means that the Fermi level lies in the band, and its size is rough", "VASP supplied the band edges' small steps from the k-mesh to the true extrema, and the spin–orbit shift"], "caution": "Some of these results are doubtful; see the notes after them.", "electron_barrier_eV": 0.96, "hole_barrier_eV": 1.28, "hse06_band_gap_eV": 2.23, "interface_energy_J_per_m2": -1.18, "interface_energy_with_no_reservoir_J_per_m2": -0.42, "values_are": "means over the cells", "cells_without_a_result": 0, "barrier_standard_error_eV": 0.24, "barrier_standard_error_is": "from the difference between a cell's two interfaces", "chemical_potentials_against_the_elements_eV": {"Ga": -0.53, "P": -0.53, "Zr": -0.38, "Pd": -0.75}, "cells": [{"contact_face": "(001)", "contact_strains_percent": [0.1, -5.6], "area_angstrom2": 63.0, "formula": "Ga36P43Pd13Zr32", "electron_barrier_eV": 0.96, "hole_barrier_eV": 1.28, "interface_energy_J_per_m2": -1.18, "rough_electron_barriers_at_the_semiconductors_upper_and_lower_faces_from_the_field_in_its_middle_eV": [1.2, 0.72], "k_mesh": [4, 4, 1], "largest_force_eV_per_angstrom": 0.064, "relaxation_settled": true, "thickest_mixed_layer_angstrom": 3.4, "contact_atoms": 45, "contact_atoms_over_3.6_angstrom_from_the_semiconductors": 15, "structure_from_the_learned_potential": {"lattice_angstrom": [[3.854, 5.45, 0.0], [-7.707, 5.45, 0.0], [0.979, 1.895, 38.717]], "species": ["Pd", "Pd", "Pd", "Pd", "Pd", "Pd", "P", "Zr", "Zr", "P", "Zr", "P", "Zr", "Zr", "P", "Zr", "Zr", "Pd", "Ga", "P", "P", "Ga", "Ga", "Ga", "Ga", "Ga", "P", "P", "P", "Ga", "P", "Ga", "P", "Ga", "P", "Ga", "P", "Ga", "P", "Ga", "P", "Ga", "P", "Ga", "P", "Ga", "P", "Ga", "P", "Ga", "P", "Ga", "P", "Ga", "P", "Ga", "P", "Ga", "P", "Ga", "P", "Ga", "P", "Ga", "P", "Ga", "P", "Ga", "P", "Ga", "P", "P", "P", "P", "Ga", "Ga", "Ga", "P", "Ga", "Ga", "Ga", "P", "P", "Ga", "P", "P", "Ga", "Ga", "Zr", "P", "Zr", "Zr", "P", "P", "Zr", "Zr", "Zr", "Zr", "P", "P", "Zr", "Zr", "Zr", "Zr", "Zr", "Zr", "Pd", "Pd", "Pd", "Pd", "Pd", "Pd", "Zr", "Zr", "Zr", "Zr", "Zr", "Zr", "Zr", "Zr", "Zr", "Zr", "Zr", "Zr"], "cartesian_positions_angstrom": [[1.932, 6.706, -14.651], [-3.395, 10.379, -14.532], [-0.722, 3.811, -14.159], [-5.205, 7.226, -14.385], [-2.8, 5.732, -14.261], [-1.79, 8.202, -13.439], [-5.07, 5.06, -13.236], [1.755, 4.077, -13.282], [-2.942, 3.494, -12.545], [1.653, 6.439, -12.359], [0.4, 1.091, -12.1], [-3.788, 9.322, -12.019], [-0.782, 6.06, -11.955], [-3.898, 6.784, -11.62], [-0.347, 3.549, -11.586], [-1.757, 9.516, -10.567], [1.87, 3.936, -10.267], [-1.969, 1.873, -10.135], [-2.872, 4.482, -9.978], [-5.712, 6.737, -9.71], [-2.068, 6.873, -9.657], [-0.164, 0.451, -9.319], [0.088, 5.879, -9.261], [-1.955, 2.629, -7.795], [-1.894, 8.163, -7.649], [-5.794, 8.132, -7.642], [-3.861, 9.555, -7.75], [-3.852, 4.113, -7.775], [-0.013, 4.094, -7.691], [-3.854, 5.432, -5.81], [-1.918, 6.784, -5.774], [-7.742, 5.456, -5.752], [-5.784, 6.779, -5.772], [0.05, 5.452, -5.75], [-1.916, 1.384, -5.791], [-1.927, 8.175, -3.854], [-3.854, 4.088, -3.854], [-5.781, 8.175, -3.854], [-3.854, 9.538, -3.854], [-1.927, 2.725, -3.854], [0.0, 4.088, -3.854], [-3.854, 5.45, -1.927], [-1.927, 6.812, -1.927], [-7.708, 5.45, -1.927], [-5.781, 6.812, -1.927], [0.0, 5.45, -1.927], [-1.927, 1.362, -1.927], [-1.927, 8.175, 0.0], [-3.854, 4.088, 0.0], [-5.781, 8.175, 0.0], [-3.854, 9.538, 0.0], [-1.927, 2.725, 0.0], [0.0, 4.088, 0.0], [-3.854, 5.45, 1.927], [-1.927, 6.812, 1.927], [-7.708, 5.45, 1.927], [-5.781, 6.812, 1.927], [0.0, 5.45, 1.927], [-1.927, 1.362, 1.927], [-1.927, 8.175, 3.854], [-3.854, 4.088, 3.854], [-5.781, 8.175, 3.854], [-3.854, 9.538, 3.854], [-1.927, 2.725, 3.854], [0.0, 4.088, 3.854], [-3.845, 5.434, 5.8], [-1.931, 6.808, 5.784], [-7.707, 5.454, 5.775], [-5.774, 6.789, 5.723], [-0.017, 5.442, 5.797], [-1.938, 1.354, 5.796], [-3.844, 9.538, 7.696], [-0.022, 4.056, 7.727], [-3.864, 4.085, 7.764], [-5.782, 8.203, 7.568], [-1.931, 8.159, 7.715], [-1.95, 2.703, 7.739], [-5.777, 6.862, 9.451], [-3.883, 5.391, 9.745], [-0.036, 5.396, 9.676], [-3.803, 10.898, 9.627], [1.924, 6.746, 9.66], [-1.913, 6.808, 9.66], [1.903, 2.96, 11.193], [-3.738, 9.592, 11.618], [-0.096, 4.266, 11.863], [-4.168, 3.834, 11.767], [-2.086, 2.201, 11.818], [-2.742, 7.141, 12.104], [-5.278, 6.722, 12.732], [2.172, 4.826, 13.484], [0.236, 2.177, 13.588], [-3.533, 4.943, 13.943], [-1.695, 7.575, 14.378], [-2.31, 10.053, 14.132], [-1.002, 5.095, 14.394], [0.858, 7.853, 14.436], [-4.193, 7.321, 14.983], [3.103, 6.211, 15.486], [1.213, 3.523, 15.551], [-3.626, 4.798, 16.693], [-1.04, 3.054, 16.878], [-1.642, 7.554, 16.924], [0.9, 5.763, 16.94], [-6.298, 6.685, 16.964], [-4.312, 9.511, 17.002], [0.58, 8.154, 18.614], [3.107, 6.376, 18.866], [-1.936, 9.865, 18.68], [-1.476, 5.255, 18.739], [1.059, 3.504, 18.863], [-3.939, 7.016, 18.508], [-1.131, 3.108, 20.581], [-6.169, 6.69, 20.471], [-3.68, 4.821, 20.457], [0.806, 5.871, 20.43], [-4.266, 9.375, 20.394], [-1.726, 7.594, 20.449], [0.467, 8.099, 22.927], [3.108, 6.236, 22.434], [-2.095, 9.838, 22.609], [-1.463, 5.388, 22.513], [1.248, 3.648, 22.623], [-3.971, 7.006, 22.585]]}, "structure_relaxed_in_r2scan": {"lattice_angstrom": [[3.854, 5.45, 0.0], [-7.707, 5.45, 0.0], [1.012, 1.921, 38.765]], "species": ["Pd", "Pd", "Pd", "Pd", "Pd", "Pd", "P", "Zr", "Zr", "P", "Zr", "P", "Zr", "Zr", "P", "Zr", "Zr", "Pd", "Ga", "P", "P", "Ga", "Ga", "Ga", "Ga", "Ga", "P", "P", "P", "Ga", "P", "Ga", "P", "Ga", "P", "Ga", "P", "Ga", "P", "Ga", "P", "Ga", "P", "Ga", "P", "Ga", "P", "Ga", "P", "Ga", "P", "Ga", "P", "Ga", "P", "Ga", "P", "Ga", "P", "Ga", "P", "Ga", "P", "Ga", "P", "Ga", "P", "Ga", "P", "Ga", "P", "P", "P", "P", "Ga", "Ga", "Ga", "P", "Ga", "Ga", "Ga", "P", "P", "Ga", "P", "P", "Ga", "Ga", "Zr", "P", "Zr", "Zr", "P", "P", "Zr", "Zr", "Zr", "Zr", "P", "P", "Zr", "Zr", "Zr", "Zr", "Zr", "Zr", "Pd", "Pd", "Pd", "Pd", "Pd", "Pd", "Zr", "Zr", "Zr", "Zr", "Zr", "Zr", "Zr", "Zr", "Zr", "Zr", "Zr", "Zr"], "cartesian_positions_angstrom": [[1.868, 6.689, -14.737], [-3.436, 10.356, -14.555], [-0.714, 3.799, -14.192], [-5.321, 7.153, -14.394], [-2.727, 5.758, -14.287], [-1.862, 8.25, -13.357], [-5.01, 5.065, -13.178], [1.738, 4.05, -13.248], [-2.924, 3.526, -12.594], [1.675, 6.462, -12.428], [0.385, 1.067, -12.008], [-3.728, 9.313, -12.111], [-0.767, 6.105, -11.985], [-3.911, 6.77, -11.598], [-0.376, 3.598, -11.485], [-1.888, 9.548, -10.403], [1.927, 3.921, -10.316], [-2.064, 1.914, -10.158], [-2.982, 4.473, -10.011], [-5.74, 6.757, -9.712], [-2.089, 6.826, -9.664], [-0.234, 0.577, -9.254], [0.072, 5.82, -9.312], [-1.905, 2.639, -7.796], [-1.872, 8.12, -7.653], [-5.778, 8.135, -7.675], [-3.828, 9.55, -7.822], [-3.838, 4.074, -7.739], [0.011, 4.107, -7.677], [-3.866, 5.427, -5.811], [-1.924, 6.78, -5.757], [-7.718, 5.433, -5.793], [-5.781, 6.795, -5.772], [0.054, 5.456, -5.751], [-1.899, 1.378, -5.782], [-1.927, 8.175, -3.854], [-3.854, 4.088, -3.854], [-5.781, 8.175, -3.854], [-3.854, 9.538, -3.854], [-1.927, 2.725, -3.854], [0.0, 4.088, -3.854], [-3.854, 5.45, -1.927], [-1.927, 6.812, -1.927], [-7.708, 5.45, -1.927], [-5.781, 6.812, -1.927], [0.0, 5.45, -1.927], [-1.927, 1.362, -1.927], [-1.927, 8.175, 0.0], [-3.854, 4.088, 0.0], [-5.781, 8.175, 0.0], [-3.854, 9.538, 0.0], [-1.927, 2.725, 0.0], [0.0, 4.088, 0.0], [-3.854, 5.45, 1.927], [-1.927, 6.812, 1.927], [-7.708, 5.45, 1.927], [-5.781, 6.812, 1.927], [0.0, 5.45, 1.927], [-1.927, 1.362, 1.927], [-1.927, 8.175, 3.854], [-3.854, 4.088, 3.854], [-5.781, 8.175, 3.854], [-3.854, 9.538, 3.854], [-1.927, 2.725, 3.854], [0.0, 4.088, 3.854], [-3.844, 5.436, 5.805], [-1.93, 6.816, 5.781], [-7.709, 5.458, 5.778], [-5.772, 6.796, 5.722], [-0.012, 5.451, 5.798], [-1.934, 1.368, 5.794], [-3.842, 9.55, 7.697], [-0.016, 4.073, 7.724], [-3.866, 4.099, 7.761], [-5.779, 8.212, 7.57], [-1.928, 8.171, 7.716], [-1.952, 2.719, 7.74], [-5.773, 6.877, 9.448], [-3.881, 5.388, 9.788], [-0.028, 5.412, 9.694], [-3.816, 10.934, 9.625], [1.912, 6.777, 9.658], [-1.914, 6.812, 9.645], [1.883, 2.979, 11.185], [-3.738, 9.644, 11.62], [-0.11, 4.302, 11.893], [-4.18, 3.86, 11.837], [-2.061, 2.272, 11.811], [-2.699, 7.27, 12.075], [-5.216, 6.747, 12.716], [2.178, 4.801, 13.471], [0.249, 2.158, 13.537], [-3.549, 4.907, 14.03], [-1.683, 7.603, 14.367], [-2.341, 10.09, 14.139], [-1.006, 5.088, 14.395], [0.898, 7.809, 14.436], [-4.162, 7.308, 14.984], [3.106, 6.211, 15.424], [1.18, 3.516, 15.513], [-3.629, 4.782, 16.723], [-1.039, 3.02, 16.859], [-1.652, 7.541, 16.909], [0.916, 5.755, 16.884], [-6.34, 6.692, 16.926], [-4.329, 9.516, 16.935], [0.578, 8.144, 18.711], [3.151, 6.254, 18.948], [-1.968, 9.898, 18.623], [-1.505, 5.253, 18.749], [1.123, 3.449, 18.916], [-3.986, 7.046, 18.481], [-1.116, 3.081, 20.569], [-6.168, 6.657, 20.584], [-3.714, 4.842, 20.489], [0.83, 5.838, 20.397], [-4.234, 9.33, 20.462], [-1.74, 7.604, 20.5], [0.48, 8.066, 22.81], [3.06, 6.211, 22.498], [-2.104, 9.815, 22.73], [-1.403, 5.392, 22.495], [1.224, 3.595, 22.575], [-3.937, 6.982, 22.7]]}}], "notes_on_the_results": {"notes": ["in cell 1 the two interfaces together are rich in the semiconductor's anions, as the search could choose among a face's endings and add atoms; a real contact with fewer to draw on could have another barrier", "in its cell the two crystals have mixed, so the interface isn't abrupt: the barrier there is that of the mixed layer found, and not of the contact's own crystal and face, and the interface energy includes the heat of that reaction, as far as this thin cell and short search let it go", "the search could add or remove atoms at the chemical potentials given, as if from a reservoir, and the interface energy includes what that gained; had the two crystals been their only source, with pure elements left over, the same cells would give −0.42 J/m², or less if those elements reacted in turn"]}, "run_times": ["structure search with the learned potential PET-MAD (124 atoms): 627 s on 16 vCPUs (AMD EPYC).", "r²SCAN relaxation in our DFT code (124 atoms): 199 s on 16 vCPUs (AMD EPYC).", "r²SCAN single point in our DFT code (124 atoms): 628 s on 16 vCPUs (AMD EPYC)."]}